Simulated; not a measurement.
{"formula": "GdAl", "space_group": "Cmcm", "property": "surface energy and work function", "of": {"face": "(1 1 0)", "termination": "half a plane of Gd, with half a plane of Gd at 0.36 Å and Al at 1.30 Å beneath it as cut"}, "method": {"name": "r²SCAN on a slab", "program": "dft", "known_error": "In our r²SCAN tests on four faces of Fe and Ni, work functions were 0.25 to 1.0 eV too low, and Fe's mean surface energy matched measurement; other magnets' are untested."}, "notes": ["The slab was started in the crystal's magnetic order, and no other was tried at the face.", "The surface stress is rough: in our test on one face of a metal, it went from 0.8 to 1.9 N/m with the mesh and the thickness.", "The moments are sizes, for each element's outermost atoms, however deep those lie. Each is within a sphere whose radius is about 0.4 of its atom's shortest bond, so a change in that bond at the face changes the value by that alone.", "The cut isn't flat, but goes round some atoms.", "The cut breaks 30.3 Gd–Al (3.09 to 3.40 Å) and 9.1 Gd–Gd (3.33 to 3.62 Å) bonds per nm², for the two new faces together.", "The slab is bare and stoichiometric. A learned potential (PET-OMat, with Tb for Gd) chose its cut and starting positions, from which r²SCAN relaxed it. A reconstruction may have been missed, and no other thickness was tried.", "The remaining notes are on the crystal's structure and ground state.", "r²SCAN can choose the wrong magnetic order in a metal."], "values": {"surface_energy_J_per_m2": 1.33, "work_function_eV": 3.15, "tensile_surface_stress_averaged_over_directions_N_per_m": 1.0, "outer_atoms_move_out_from_slab_middle_A": {"Gd": -0.22}, "moment_within_spheres_of_topmost_atoms_μB": {"Gd": 7.55}, "their_moment_within_spheres_in_the_crystal_μB": {"Gd": 7.31}}, "structure": {"cell": {"a": 9.095, "b": 7.504, "c": 5.607}, "sites": [["Gd", "8g", 0.1833, 0.3473, 0.25], ["Al", "4a", 0, 0, 0], ["Al", "4c", 0, 0.6945, 0.25]], "relaxed_in": "r²SCAN", "starting_structure": "a calculated one from the Materials Project", "slab": {"atoms": 32, "thickness_A": 11.6, "surface_cell": {"a": 5.61, "b": 11.79, "gamma": 90.0}}}, "ground_state": {"method": "r²SCAN", "program": "dft", "energy_above_hull_meV_per_atom": 30, "magnetic_order": "antiferromagnetic"}, "notes_on_the_results": {"notes": ["Another cut of this face gives 1.24 J/m².", "The remaining notes are on the crystal's structure and ground state.", "Another structure of this formula, in space group Cmcm too but with its atoms arranged differently, lies 8 meV per atom below the crystal."]}, "run_times": {"this_property": ["The learned potential PET-OMat, first guess at the structure, which DFT may not use (16 atoms): 16 s on 4 vCPUs (AMD EPYC).", "The learned potential PET-OMat, screening and relaxations of candidate slabs, 4 runs: from 60 s (at most 96 atoms, 1 face) to 4.2 min (at most 96 atoms, 13 faces) on 16 vCPUs (AMD EPYC), summing to 8.4 min.", "r²SCAN relaxation in a fixed cell, 5 runs (32 atoms, spin-polarised, cell with vacuum): from 89 s (20 k-points, 5 steps) to 6.3 min (28 k-points, 5 steps) on 16 vCPUs (Intel Xeon), summing to 17 min.", "r²SCAN single point, 8 runs (spin-polarised): from 41 s (16 atoms, 600 k-points) to 4.5 min (32 atoms, 48 k-points, cell with vacuum) on 16 vCPUs, summing to 17 min.", "Together these used 11 vCPU-hours.", "These runs were for 5 cuts of its faces together."]}}